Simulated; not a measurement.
{"formula": "BaAcON", "space_group": "Pca2_1", "property": "orbital make-up of the electronic states", "method": {"name": "r²SCAN+rVV10, with Löwdin's projections of the states", "program": "our DFT code", "known_error": "In our tests on 61 crystals, our DFT code and VASP agreed within 0.05 eV on a centre and 1 point on a share nine times in ten, but another choice of orbitals often changes a share by 10 to 60% of itself, and typically moves a centre by 0.1 eV, or by 0.3 for an early metal's d and 0.7 for a metal's p."}, "notes": ["Our DFT code projects the states on free atoms' orbitals, made orthogonal by Löwdin's method, and our own script averages over energy, so counts and shares are approximate.", "A shell's centre is the mean energy of the middle 80% of its filled states, over all its element's atoms, and its marks are the means around their 10% and 90% points. Its count includes its share of the bonds, so a formally empty shell has one too.", "What a shell has below the lowest energy that is counted, as in the 2s bands of N, O and F, is left out, so its count can be short.", "Energies are from the valence-band top, and states are counted down to −12 eV, or −17 for Ba 5p. A shell may have gaps between its marks, so its centre is a mean and needn't be a level. Weight in a distant band can pull a mark far out, and the centre too.", "The shares of the highest filled and the lowest empty state are means over any states that are degenerate with them. Those within 0.3 eV can differ, since a flatter band nearby can outweigh that state.", "The empty d shell of Ba is projected on for the shares, and not for the counts.", "The d shells of Ba and Ac are wide enough to take in part of the neighbours' states, so their weight in the filled states can be too high.", "The f shell of Ac is empty in the free atom, so its count is mixed in from other states, and its weight in the filled states depends much on the projection.", "r²SCAN puts the empty f levels of Ac too low, so their share of the lowest empty states can be too high.", "These states are calculated without spin–orbit coupling, which would split Ba 5p.", "The remaining notes are on the crystal's structure and ground state.", "With spin–orbit coupling a gap in r²SCAN+rVV10 is usually too narrow, so it needn't be nearer the real one than the gap without."], "caution": "Some of these results are doubtful; see the notes after them.", "values": {"filled_shells": {"Ba 5p": {"electrons_per_atom": 5.8, "centre_eV": -12.64, "lower_mark_eV": -13.2, "upper_mark_eV": -11.6}, "Ac 6d": {"electrons_per_atom": 1.5, "centre_eV": -1.91, "lower_mark_eV": -7.0, "upper_mark_eV": -0.7}, "Ac 5f": {"electrons_per_atom": 0.4, "centre_eV": -1.92, "lower_mark_eV": -8.0, "upper_mark_eV": -0.7}, "O 2p": {"electrons_per_atom": 5.1, "centre_eV": -2.9, "lower_mark_eV": -3.3, "upper_mark_eV": -2.2}, "N 2p": {"electrons_per_atom": 4.0, "centre_eV": -1.17, "lower_mark_eV": -2.1, "upper_mark_eV": -0.5}}, "shares_within_0.3_eV_of_the_valence_band_top_percent": {"N 2p": 72, "Ac 6d": 8, "Ba 5d": 4, "O 2p": 4, "Ac 5f": 1, "the rest": 11}, "shares_within_0.3_eV_of_the_conduction_band_bottom_percent": {"Ac 5f": 10, "Ac 6d": 5, "Ba 5d": 5, "N 2p": 3, "O 2p": 1, "the rest": 76}, "shares_of_the_highest_filled_state_percent": {"N 2p": 78, "Ac 6d": 6, "O 2p": 2, "Ba 5d": 2, "Ac 5f": 1, "the rest": 11}, "shares_of_the_lowest_empty_state_percent": {"Ac 5f": 10, "Ac 6d": 2, "Ba 5d": 2, "N 2p": 1, "the rest": 86}}, "structure": {"cell": {"a": 7.787, "b": 8.938, "c": 5.614}, "sites": [["Ba", "4a", 0.0877, 0.1247, 0], ["Ac", "4a", 0.0827, 0.6246, -0.0036], ["O", "4a", 0.0752, 0.1327, 0.5164], ["N", "4a", 0.0899, 0.6159, 0.5312]], "relaxed_in": "r²SCAN+rVV10", "starting_structure": "a calculated one from the Open Quantum Materials Database"}, "ground_state": {"method": "r²SCAN+rVV10", "program": "our DFT code", "energy_above_hull_meV_per_atom": 67, "magnetic_order": "none"}, "notes_on_the_results": {"notes": ["The highest energy at which Ba 5p holds most of the states is −12.21 eV, and the next band begins 0.80 eV above that.", "The rest of the states lies in shells that aren't named, such as most elements' outer s, or in no orbital, as between the atoms. At the conduction-band bottom it is so large that the named shells are a poor description. Most metals' empty p shells aren't projected on, so their neighbours' counts and shares take in part of that weight.", "The remaining notes are on the crystal's structure and ground state.", "The crystal's relaxation moved far from the starting structure.", "At its size, the gap in r²SCAN+rVV10 is typically 20 to 40% too narrow, by our tests, and can be under half the real one."]}, "run_times": {"this_property": ["Our DFT code, r²SCAN+rVV10 single point with density of states, 2 runs (16 atoms, 80 k-points, 490-point k-mesh for the density of states): 2.4 min each on 16 vCPUs (Intel Xeon).", "Of these, the runs added for the analysis of the shells (methods run: r²SCAN+rVV10) used 39 vCPU-minutes.", "Of these, the runs added for the analysis of the band edges (methods run: r²SCAN+rVV10) used 39 vCPU-minutes.", "A calculation may also rest on runs that weren't added for it."]}}